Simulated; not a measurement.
{"formula": "Sc8Si3AsTe4", "space_group": "R-3m", "property": "Bader charges", "method": {"name": "r²SCAN, with Bader's analysis of the density", "program": "our DFT code", "known_error": "In our tests on over 100 crystals, our DFT code's and VASP's mean charges of an element differed by 0.01 e in the median, and by about 0.3 e at most, in perchlorates, where our DFT code's match a calculation with all the electrons."}, "notes": ["A Bader charge is not an oxidation state: in a salt it's usually smaller, and in an alloy it also counts how the atoms share the space.", "Our own script averages the atoms' charges, and gives any maximum of the density on a bond between two like atoms of a non-metal or metalloid to those atoms.", "Electrons between the atoms, as in an electride, count as an atom's unless the density has a maximum there.", "The values leave out spin–orbit coupling."], "structure": {"cell": {"a": 7.992, "c": 20.036}, "sites": [["Sc", "6c", 0, 0, 0.2391], ["Sc", "18h", 0.1647, 0.8353, 0.0949], ["Si", "9d", 0.5, 0, 0.5], ["As", "3b", 0, 0, 0.5], ["Te", "3a", 0, 0, 0], ["Te", "9e", 0.5, 0, 0]], "relaxed_in": "r²SCAN", "starting_structure": "a calculated one from the Alexandria database"}, "values": {"mean_charges_e": {"Sc": 1.6, "Si": -1.95, "As": -1.79, "Te": -1.3}, "mean_basin_volumes_Å3": {"Sc": 11.9, "Si": 31.8, "As": 31.5, "Te": 36.9}}, "ground_state": {"method": "r²SCAN", "program": "our DFT code", "energy_above_hull_meV_per_atom": 25, "magnetic_order": "none"}, "run_times": {"this_property": ["Our DFT code, r²SCAN single point with Bader charges (16 atoms, 700 k-points): 25 s on 16 vCPUs (AMD EPYC)."]}}